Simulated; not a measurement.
{"formula": "Ca2ScNbO6", "space_group": "C2/m", "property": "relaxed structure and formation energy", "method": {"name": "r²SCAN", "program": "dft", "known_error": "On oxides and halides in our tests, it missed measured formation enthalpies by 0.07 eV per atom and volumes by 1% on average. Its competing phases and elements may have used any of our builds. Put on one zero, their energies agreed within 0.13 meV per atom in nine of ten, but about one magnetic run in fifty ended in another state."}, "notes": ["A learned potential took the relaxation's first steps, and DFT finished it. No distortion of lower symmetry was looked for, except any that an order of spins or orbitals brings, so the crystal may be unstable against one.", "The hull is built from a list of measured and predicted phases of these elements, in the same method. Most of those were relaxed by a learned potential and then loosely by DFT, which in a few left the potential's cell as it was.", "In our tests the cohesive energies of 22 transition metals missed by 0.4 eV per atom on average, and a compound carries its elements' errors in proportion.", "A label such as O1 counts that element's sites, in the structure's order.", "The formation energy is relative to fcc Ca, hcp Sc (ferromagnetic in r²SCAN, unlike the real metal; the moments lower that metal by about 40 meV per Sc atom), bcc Nb and O₂ molecules.", "In a wide-gap oxide of Ti, V, Nb, Ta, Mo or W, the gap in r²SCAN is typically 0 to 15% below the measured edge of absorption, by our tests."], "structure": {"cell": {"a": 9.614, "b": 5.618, "c": 5.579, "beta": 125.16}, "sites": [["Ca", "4i", 0.2494, 0, 0.7284], ["Sc", "2a", 0, 0, 0], ["Nb", "2d", 0, 0.5, 0.5], ["O", "4i", 0.2585, 0, 0.1526], ["O", "8j", 0.0588, 0.2546, 0.316]], "relaxed_in": "r²SCAN", "before_relaxation": {"source": "a calculated one from the Alexandria database", "space_group": "C2/m", "cell": {"a": 9.723, "b": 5.688, "c": 5.628, "beta": 125.12}, "sites": [["Ca", "4i", 0.2496, 0, 0.7268], ["Sc", "2a", 0, 0, 0], ["Nb", "2d", 0, 0.5, 0.5], ["O", "4i", 0.2578, 0, 0.1493], ["O", "8j", 0.0601, 0.2538, 0.3162]]}}, "values": {"formation_energy_eV_per_atom": -3.398, "energy_above_hull_meV_per_atom": 23, "cohesive_energy_eV_per_atom": 6.57, "band_gap_eV": 3.63, "gap_is_direct": false, "least_direct_gap_eV": 3.67, "density_g_per_cm3": 4.23, "volume_Å3_per_atom": 12.32, "magnetic_order": "none", "dimensions_of_bonding": 3, "is_polar": false, "nearest_neighbours_Å": {"Nb–O": 1.99, "Sc–O": 2.08, "Ca–O": 2.32}, "neighbours": {"Ca": "7 O (5 at 2.32 to 2.43 and 2 at 2.90 Å) [4 more O at 3.17 to 3.20 Å]", "Sc": "6 O (4 at 2.08 and 2 at 2.11 Å) [ScO₆ octahedron, angles 87 to 93°]", "Nb": "6 O at 1.99 Å [NbO₆ octahedron]", "O1": "1 Nb at 1.99 Å, 1 Sc at 2.11 Å and 3 Ca (1 at 2.32 and 2 at 2.90 Å)", "O2": "1 Nb at 1.99 Å, 1 Sc at 2.08 Å (Nb–O–Sc 154°) and 2 Ca at 2.42 and 2.43 Å"}, "shortest_distances_of_other_pairs_Å": {"Ca–Nb": 3.31, "Ca–Sc": 3.32, "Ca–Ca": 3.8, "Sc–Nb": 3.93}, "lowest_mixture_of_other_formulas": [{"formula": "Ca4Nb2O9", "space_group": "P2_1/c", "share_of_atoms": 0.75, "formation_energy_eV_per_atom": -3.243, "structure_is_from": "the Materials Project"}, {"formula": "Sc2O3", "space_group": "Ia-3", "share_of_atoms": 0.25, "formation_energy_eV_per_atom": -3.857, "structure_is_from": "the Materials Project"}], "energy_above_that_mixture_meV_per_atom": -2}, "notes_on_the_results": {"notes": ["Through its 7 O, Ca shares edges with 4 Ca, 3 Sc and 3 Nb, and corners with 2 Ca, 1 Sc and 1 Nb. Through its 6 O, Sc shares edges with 6 Ca, and corners with 2 Ca and 6 Nb. Through its 6 O, Nb shares edges with 6 Ca, and corners with 2 Ca and 6 Sc.", "The crystal lies 23 meV per atom above another structure of this formula, one from the Materials Project in space group P2_1/c. That structure has a formation energy of −3.421 eV per atom and 12.2 Å³ per atom, and is listed with 20 atoms in its primitive cell. On its own mesh of k-points, that structure's gap is 3.8 eV in r²SCAN.", "No moments survive from a start with parallel spins.", "The band gap is indirect, from the zone-boundary point k = (1, 0, 0) to Γ. The least direct gap lies at Γ. Here k is in the reciprocal axes of the conventional cell."]}, "run_times": {"relaxation_and_ground_state": ["The learned potential PET-MAD, first guess at the structure, which DFT may not use (10 atoms): 16 s on 4 vCPUs (AMD EPYC).", "r²SCAN single point, 2 runs (10 atoms): 8 s (4×4×4 k-mesh, spin-polarised) and 12 s (300 k-points) on 4 vCPUs (AMD EPYC).", "r²SCAN relaxation (10 atoms, 4×4×4 k-mesh, 5 steps): 10 s on 4 vCPUs (AMD EPYC).", "r²SCAN single point with band energies, 2 runs (10 atoms, 4×4×4 k-mesh): 9 s (bands at 30 k-points) and 18 s (bands at 142 k-points) on 4 vCPUs (AMD EPYC).", "Together these used 4.9 vCPU-minutes."]}}